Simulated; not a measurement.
{"formula": "Mg3Ir2PtIn3", "space_group": "P-62m", "property": "optical response and colour of a metal", "method": {"name": "r²SCAN", "program": "dft", "known_error": "In our tests on 21 metals, its reflectance near 633 nm missed the measured one by 4 percentage points in the median, but by 19 to 28 in copper, TiN and AuAl₂, and in an earlier test by 38 in VN."}, "notes": ["The spectrum is that of independent particles, without local fields or spin–orbit coupling. The free electrons' damping isn't calculated, but taken as 0.1 eV. The transitions between bands are smeared by 0.1 eV, and their lifetimes, which would smooth peaks and dips, are left out.", "A reflectance is a flat surface's at normal incidence, and the colour is that of its mirror reflection in daylight. They and ε are means over polarisations. The film is free-standing and has that mean ε, and the sunlight is AM1.5G. The sphere is far smaller than the wavelength, and a value for a range is a mean over photon energy. The dip is the lowest clear local minimum from 390 to 750 nm, and its place is only rough.", "The lowest plasmon is taken as the first energy at which ε₁ rises through zero with an ε₂ under 2, or under 5 if that zero is sharp. The strongest peak of energy loss can lie far higher. Over 8 eV ε₁ often grazes zero, so the plasmon can be many eV wide, and another zero could have counted. Its energy hasn't been tested against measurement."], "structure": {"cell": {"a": 7.597, "c": 3.185}, "sites": [["Mg", "3f", 0.2785, 0, 0], ["Ir", "2c", "1/3", "2/3", 0], ["Pt", "1b", 0, 0, 0.5], ["In", "3g", 0.6173, 0, 0.5]], "relaxed_in": "r²SCAN", "starting_structure": "a calculated one from the Alexandria database"}, "values": {"unscreened_plasma_energy_of_free_electrons_eV": 4.59, "least_unscreened_plasma_energy_over_polarisations_eV": 3.9, "polarisation_of_plasmon_and_onset": "across c", "lowest_plasmon_eV": 12.9, "interband_onset_eV": null, "reflectance_percent": {"450 nm": 40, "550 nm": 51, "633 nm": 53, "650 nm": 55}, "permittivity_at_633_nm": {"ε1": -3.6, "ε2": 11}, "dip_in_reflectance": {"wavelength_nm": 410, "reflectance_percent": 37}, "interband_ε2": {"0.5 eV": 79, "0.75 eV": 61, "1 eV": 36, "1.25 eV": 30, "1.5 eV": 17, "2 eV": 11, "3 eV": 9.6, "5 eV": 8.7}, "plasmonic_quality_−ε1/ε2_at_633_nm": 0.32, "colour_CIELAB": {"L*": 76, "a*": -1, "b*": 10, "C*": 10}, "sunlight_absorbed_by_an_opaque_piece_percent": 39, "daylight_through_a_10_nm_film_percent": 36, "width_of_hyperbolic_range_eV": 0.0, "absorption_of_a_small_sphere_in_water_um2_per_um3": {"400 to 700 nm": 21, "700 to 1350 nm": 5.5}, "mean_interband_ε2_from_800_to_2500_nm": 43}, "ground_state": {"method": "r²SCAN", "program": "dft", "energy_above_hull_meV_per_atom": 82, "magnetic_order": "none"}, "notes_on_the_results": {"notes": ["The free electrons' plasma energy is 4.59 eV (4.9 across c and 3.9 along c). The plasmon is given for light polarised across c, where the crystal conducts best. That polarisation's ε₁ first rises through zero at 2.70 eV, but with an ε₂ of 8.6 that is too damped to count as a plasmon. The lowest zero that is sharp, or has little loss, is the plasmon at 12.90 eV.", "Up to 8 eV, the mean ε₂ of the transitions between bands has a local peak of 14 at 3.6 eV. For light polarised across c, the ε₂ of the transitions between bands is already over 1 at 0.3 eV, the lowest energy that is looked at, so no onset is given. A clear window, in which it stays under 1 just above the plasmon, is looked for only where the plasmon lies under 5 eV.", "At 633 nm, by axis, ε is −7.5 + 12i across c and 4.1 + 10i along c. Depending on the polarisation, it reflects 61% across c and 37% along c, a contrast of 24 points.", "Between 0.5 and 5 eV, a small sphere of it in water absorbs with its most prominent peak at 2.68 eV, where its cross-section for each volume is 26 μm² per μm³ and ε is −0.15 + 8.5i for the polarisation that absorbs most. By 5 eV that cross-section has risen further, to 61. The sphere's plasmon needs ε₁ near −3.5 and a small ε₂.", "From 1.78 eV to 2.69 eV, ε₁ is negative for one polarisation and positive for another, and that is the widest of several such stretches. But to count as hyperbolic it has to be larger in size than ε₂ in both, and no such range is 0.05 eV wide. Within that stretch it comes nearest at 2.12 eV, where ε is −6.2 + 11i across c and 6.5 + 12i along c."]}, "run_times": {"this_property": ["r²SCAN single point with independent-particle optics (9 atoms, 504 k-points, 126 bands, k·p interpolation between the k-points): 96 s on 4 vCPUs (AMD EPYC)."]}}